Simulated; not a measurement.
{"formula": "Pd13Tl9", "space_group": "P-3m1", "property": "relaxed structure and formation energy", "method": {"name": "r²SCAN", "program": "dft", "known_error": "On alloys and other crystals with few anions or none in our tests, it missed measured formation enthalpies by 0.05 eV per atom and volumes by 1.5% on average. Its competing phases and elements may have used any of our builds. Put on one zero, their energies agreed within 0.13 meV per atom in nine of ten, but about one magnetic run in fifty ended in another state."}, "notes": ["A learned potential took the relaxation's first steps, and DFT finished it. No distortion of lower symmetry was looked for, except any that an order of spins or orbitals brings, so the crystal may be unstable against one.", "The values with spin–orbit coupling rest on a further run, with no atom moved. All the others leave it out.", "The hull is built from a list of measured and predicted phases of these elements, in the same method. Most of those were relaxed by a learned potential and then loosely by DFT, which in a few left the potential's cell as it was.", "In our tests the cohesive energies of 22 transition metals missed by 0.4 eV per atom on average, and a compound carries its elements' errors in proportion.", "Without spin–orbit coupling, which lowers free atoms of Tl, Pb, Bi and Po, the cohesive energy is too high.", "The states at the Fermi level are averaged over about 0.1 eV.", "A label such as Pd1 counts that element's sites, in the structure's order.", "The formation energy is relative to fcc Pd (ferromagnetic in r²SCAN, unlike the real metal; the moments lower that metal by about 10 meV per Pd atom) and hcp Tl.", "Our list of phases has no other structure of this formula, so none was compared."], "values": {"formation_energy_eV_per_atom": -0.248, "energy_above_hull_meV_per_atom": 21, "cohesive_energy_eV_per_atom": 3.52, "band_gap_eV": 0.0, "states_at_fermi_level_per_eV_per_atom": 0.3, "unenhanced_sommerfeld_coefficient_mJ_per_K2_per_mol_of_atoms": 0.7, "density_g_per_cm3": 13.18, "volume_Å3_per_atom": 18.45, "magnetic_order": "none", "formation_energy_with_spin_orbit_eV_per_atom": -0.255, "band_gap_with_spin_orbit_eV": 0.0, "states_at_fermi_level_with_spin_orbit_per_eV_per_atom": 0.32, "dimensions_of_bonding": 3, "is_polar": false, "nearest_neighbours_Å": {"Pd–Tl": 2.73}, "neighbours": {"Pd1": "8 Tl (2 at 2.85 and 6 at 3.34 Å) and 6 Pd at 2.87 Å", "Pd2 and Pd3": "6 Tl at 2.81 to 2.98 Å and 6 Pd at 2.85 to 3.04 Å", "Pd4": "6 Tl at 2.73 to 2.94 Å and 5 Pd (1 at 2.87, 2 at 3.03 and 2 at 3.04 Å)", "Tl1": "8 Pd (2 at 2.85 and 6 at 2.89 Å) and 6 Tl at 3.36 Å", "Tl2": "9 Pd (3 at 2.73 and 6 at 2.98 Å)", "Tl3": "9 Pd (8 at 2.80 to 2.94 and 1 at 3.34 Å) and 1 Tl at 3.36 Å"}, "lowest_mixture_of_other_formulas": [{"formula": "Pd3Tl2", "space_group": "P6_3/mmc", "share_of_atoms": 0.909, "formation_energy_eV_per_atom": -0.272, "structure_is_by_analogy": true}, {"formula": "PdTl", "space_group": "P6/mmm", "share_of_atoms": 0.091, "formation_energy_eV_per_atom": -0.246, "structure_is_from": "our own calculations"}], "energy_above_that_mixture_meV_per_atom": 21}, "measured": ["Measured at an unlisted temperature: a = 8.958 Å and c = 5.623 Å (Panday and Schubert, Journal of the Less-Common Metals 18, 175, 1969; COD 1522664). The relaxed volume is 3.9% larger. In the measured cell, the relaxed fractional coordinates put every atom within 0.05 Å of its measured place.", "Measured: volume 17.76 Å³/atom (diffraction)."], "structure": {"cell": {"a": 9.062, "c": 5.71}, "sites": [["Pd", "1a", 0, 0, 0], ["Pd", "3e", 0.5, 0, 0], ["Pd", "3f", 0.5, 0, 0.5], ["Pd", "6i", 0.1591, 0.8409, 0.2468], ["Tl", "1b", 0, 0, 0.5], ["Tl", "2d", "1/3", "2/3", 0.2518], ["Tl", "6i", 0.193, 0.807, 0.7538]], "relaxed_in": "r²SCAN", "before_relaxation": {"source": "a measured one from the Crystallography Open Database", "space_group": "P-3m1", "cell": {"a": 8.958, "c": 5.623}, "sites": [["Pd", "1a", 0, 0, 0], ["Pd", "3e", 0.5, 0, 0], ["Pd", "3f", 0.5, 0, 0.5], ["Pd", "6i", 0.159, 0.841, 0.248], ["Tl", "1b", 0, 0, 0.5], ["Tl", "2d", "1/3", "2/3", 0.25], ["Tl", "6i", 0.196, 0.804, 0.754]]}}, "notes_on_the_results": {"notes": ["The relaxed crystal is itself among the listed phases, one from the Materials Project, and the Materials Project or the COD lists a sample in its space group.", "No lower state came from starting with parallel spins."]}, "run_times": {"relaxation_and_ground_state": ["The learned potential PET-MAD, first guess at the structure, which DFT may not use (22 atoms): 20 s on 4 vCPUs (AMD EPYC).", "r²SCAN single point, 2 runs (22 atoms): 21 s (96 k-points, light settings) and 27 s (36 k-points, spin-polarised) on 4 vCPUs (AMD EPYC).", "r²SCAN single point, 3 runs (22 atoms): from 14 s (243 k-points) to 16 s (96 k-points, spin-polarised, light settings) on 16 vCPUs (AMD EPYC), summing to 45 s.", "r²SCAN relaxation (22 atoms, 112 k-points, 4 steps): 17 s on 16 vCPUs (AMD EPYC).", "r²SCAN single point with band energies (22 atoms, 144 k-points, bands at 69 k-points): 24 s on 16 vCPUs (AMD EPYC).", "r²SCAN single point with density of states (22 atoms, 60 k-points, 480-point k-mesh for the density of states): 14 s on 16 vCPUs (AMD EPYC).", "r²SCAN+SOC single point with density of states (22 atoms, 60 k-points, 480-point k-mesh for the density of states): 60 s on 16 vCPUs (AMD EPYC).", "Together these used 47 vCPU-minutes."]}}